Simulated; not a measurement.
{"material": "amorphous Al₅₂Ti₃₉Ba₉ oxide", "family": "amorphous high-κ oxides", "design": {"base": "Al", "second": "Ti", "second_percent": 39, "third": "Ba", "third_percent": 9, "fourth": null, "fourth_percent": 0, "nitrogen": 0}, "nominal_atomic_percent": {"Al": 19.62, "Ba": 3.4, "O": 62.26, "Ti": 14.72}, "method": "One cell of this glass, which learned potentials quenched from the melt and DFT then relaxed. One cell's values scatter about the glass's. Springs kept the hot anions from pairing. So fast a quench leaves more disorder than a real glass has, and the composition may really crystallise or unmix. VASP then calculated the cells in r²SCAN+rVV10 at one k-point, without spin. A cell counts as relaxed if no force is over 0.15 eV/Å. A learned potential proposes how the ions follow a strain or a field, and directions in which it slides are pinned. That can leave one cell's modulus a fifth too high. The moduli are Voigt's averages, an upper bound. Neighbours are counted within 1.32 times the cation's usual distance to its three nearest anions, and their means are over the cations. The mean bond length averages each kind of bond's median. The formation energy is from the elements' crystals and molecules, whose runs had their own cutoff and k-meshes, with no correction. The electrons' responses are plain r²SCAN's. The spectrum is of independent electrons on a finer mesh, with the empty bands raised by HSE06's shift. Tauc's line is fitted where α is 30,000 to 200,000 per cm, and no gap is given where it ends well below the cells' lowest transitions. The index is at 633 nm, from ε∞ in a finite field, with that spectrum's dispersion.", "check_against_measurements": {"summary": "Against measurements on dense films and bulk glasses of oxides and oxynitrides, this method's mean error, and its root-mean-square error in a change, were: density 1% low and 5% (45 cases); Young's modulus 18% low and 21% (29 cases); index 1% high and 3% (34 cases); dielectric constant κ 3% low and 37% (76 cases); Tauc gap 13% low and 23% (31 cases, and 1 with no value). Over amorphous materials of all sorts, they were 1% high and 2% for 50 bond lengths, and 1% high and 13% for 53 coordination numbers. No formation energy or thermal conductivity was compared.", "properties": {"density": {"bar": "met", "least_change_taken_as_resolved": "12%"}, "Young's modulus": {"bar": "missed, with an error in a change of 21% (23% among films), against a bar of 11% and 64% for predicting no change", "least_change_taken_as_resolved": "26%"}, "refractive index": {"bar": "missed, with an error in a change of 4.1% among films, against a bar of 3.5% and 19% for predicting no change", "least_change_taken_as_resolved": "7%"}, "dielectric constant κ": {"bar": "missed, with an error in a change of 37% (45% among films), against a bar of 15% and 90% for predicting no change", "least_change_taken_as_resolved": "57%"}, "Tauc gap": {"bar": "missed, with an error in a change of 23%, against a bar of 9% and 39% for predicting no change", "least_change_taken_as_resolved": "26%"}, "mean bond length": {"bar": "missed, with an error in a change of 2.7% among films, against a bar of 2% and 22% for predicting no change", "least_change_taken_as_resolved": "4%"}, "mean coordination number": {"bar": "missed, with an error in a change of 13% (15% among films), against a bar of 10% and 69% for predicting no change", "least_change_taken_as_resolved": "17%"}}}, "atoms_in_the_cell": {"Al": 20, "Ba": 4, "O": 64, "Ti": 15}, "density_g_per_cm3": 3.695, "youngs_modulus_gpa": 123.307, "mean_coordination": 5.333, "mean_bond_length_angstrom": 2.026, "formation_energy_ev_per_atom": -3.259, "bulk_modulus_gpa": 93.968, "shear_modulus_gpa": 48.118, "failures": [], "structure_from_the_learned_potential": {"cubic_cell_side_angstrom": 10.855, "positions_angstrom": {"Al": [[1.702, 4.258, 3.787], [1.233, 10.726, 1.592], [9.054, 9.311, 0.43], [1.538, 4.152, 9.089], [9.324, 0.053, 2.625], [1.25, 1.878, 10.324], [6.365, 6.384, 4.728], [7.681, 7.311, 2.009], [6.598, 2.929, 9.013], [7.949, 4.239, 6.686], [6.97, 8.077, 7.274], [1.943, 7.623, 1.788], [8.492, 6.677, 9.791], [0.81, 1.227, 4.5], [7.591, 1.474, 0.201], [3.213, 6.957, 8.895], [9.426, 4.03, 9.771], [4.132, 3.139, 0.105], [2.655, 10.159, 4.685], [10.566, 3.78, 6.573]], "Ba": [[5.043, 9.199, 2.586], [4.093, 4.381, 6.397], [5.613, 0.774, 6.205], [10.084, 10.283, 7.782]], "O": [[7.841, 5.671, 5.594], [0.052, 2.054, 6.013], [2.012, 0.306, 10.837], [6.979, 7.77, 3.782], [10.108, 8.734, 9.879], [5.824, 7.165, 6.342], [6.12, 1.324, 9.694], [0.839, 7.131, 0.568], [4.289, 9.539, 5.586], [10.448, 5.452, 5.684], [8.178, 2.664, 9.783], [1.998, 2.529, 4.181], [3.535, 2.044, 7.065], [4.552, 6.728, 4.314], [7.312, 1.584, 4.132], [7.788, 10.51, 10.647], [2.325, 8.368, 9.499], [5.267, 3.798, 9.726], [10.04, 5.868, 9.728], [8.953, 3.421, 5.476], [0.172, 3.241, 9.681], [3.804, 2.005, 1.417], [4.551, 4.654, 0.936], [1.922, 5.821, 9.228], [6.165, 6.522, 1.433], [9.312, 4.261, 7.829], [6.485, 2.432, 1.407], [10.41, 10.119, 1.417], [8.391, 3.764, 3.01], [10.156, 1.481, 3.574], [10.25, 7.839, 5.002], [8.223, 8.491, 6.083], [1.075, 6.856, 3.122], [8.163, 7.103, 8.114], [3.561, 7.005, 1.916], [4.943, 9.54, 0.149], [6.515, 9.48, 8.157], [8.232, 7.68, 0.336], [8.286, 9.195, 2.28], [2.036, 5.372, 5.101], [1.375, 3.713, 7.357], [8.939, 6.513, 3.033], [9.095, 10.347, 4.357], [4.116, 10.535, 8.955], [8.286, 0.868, 6.639], [8.792, 1.37, 1.523], [4.807, 6.655, 9.545], [2.385, 9.293, 1.472], [1.69, 0.244, 5.852], [6.57, 3.428, 7.321], [9.557, 3.956, 0.726], [3.842, 0.345, 3.776], [1.12, 1.081, 8.629], [3.295, 6.954, 7.161], [5.045, 2.686, 4.104], [0.018, 4.208, 3.263], [6.086, 4.93, 3.63], [2.622, 3.074, 10.032], [0.649, 1.856, 1.219], [7.444, 5.274, 9.975], [10.848, 7.526, 7.566], [3.233, 4.343, 2.97], [1.383, 10.764, 3.403], [2.275, 8.377, 4.911]], "Ti": [[5.889, 10.34, 9.629], [4.021, 7.786, 5.756], [9.278, 4.986, 3.977], [8.713, 8.572, 4.248], [3.628, 2.078, 3.192], [6.651, 3.022, 3.073], [4.494, 5.616, 2.553], [1.107, 6.93, 4.837], [1.815, 1.717, 7.116], [8.828, 1.516, 5.133], [9.528, 6.947, 6.63], [5.742, 5.582, 10.628], [0.452, 7.282, 9.759], [10.037, 2.842, 1.922], [3.162, 9.818, 10.314]]}}, "structure_relaxed_by_dft": {"cubic_cell_side_angstrom": 10.836, "positions_angstrom": {"Al": [[1.696, 4.251, 3.765], [1.244, 10.694, 1.595], [9.047, 9.304, 0.4], [1.539, 4.153, 9.096], [9.313, 0.037, 2.614], [1.255, 1.882, 10.322], [6.35, 6.382, 4.716], [7.675, 7.326, 2.004], [6.582, 2.946, 9.0], [7.937, 4.232, 6.662], [6.953, 8.059, 7.257], [1.925, 7.587, 1.776], [8.475, 6.672, 9.769], [0.806, 1.233, 4.499], [7.582, 1.465, 0.2], [3.204, 6.955, 8.89], [9.408, 4.031, 9.765], [4.149, 3.116, 0.112], [2.642, 10.14, 4.694], [10.556, 3.778, 6.566]], "Ba": [[5.002, 9.162, 2.56], [4.09, 4.381, 6.42], [5.609, 0.779, 6.204], [10.132, 10.227, 7.685]], "O": [[7.839, 5.668, 5.569], [0.057, 2.06, 6.006], [2.013, 0.304, 10.826], [6.975, 7.777, 3.784], [10.078, 8.732, 9.818], [5.808, 7.137, 6.326], [6.097, 1.336, 9.662], [0.773, 7.148, 0.581], [4.258, 9.531, 5.634], [10.443, 5.434, 5.666], [8.157, 2.675, 9.777], [1.996, 2.531, 4.19], [3.53, 2.036, 7.036], [4.55, 6.77, 4.26], [7.289, 1.589, 4.127], [7.761, 10.494, 10.626], [2.302, 8.365, 9.475], [5.235, 3.812, 9.683], [10.019, 5.858, 9.7], [8.941, 3.418, 5.454], [0.175, 3.25, 9.696], [3.799, 1.956, 1.399], [4.681, 4.569, 0.994], [1.923, 5.82, 9.248], [6.154, 6.549, 1.441], [9.295, 4.255, 7.812], [6.474, 2.379, 1.401], [10.401, 10.103, 1.39], [8.353, 3.769, 3.003], [10.132, 1.476, 3.573], [10.244, 7.823, 5.002], [8.223, 8.47, 6.085], [1.087, 6.795, 3.118], [8.14, 7.081, 8.094], [3.534, 6.941, 1.831], [4.924, 9.534, 0.132], [6.48, 9.46, 8.13], [8.23, 7.675, 0.333], [8.283, 9.194, 2.277], [2.05, 5.337, 5.099], [1.373, 3.71, 7.366], [8.931, 6.52, 3.033], [9.097, 10.324, 4.361], [4.099, 10.528, 8.916], [8.283, 0.861, 6.632], [8.788, 1.364, 1.52], [4.791, 6.663, 9.555], [2.381, 9.26, 1.495], [1.657, 0.228, 5.859], [6.561, 3.416, 7.298], [9.521, 3.976, 0.741], [3.846, 0.329, 3.799], [1.115, 1.093, 8.625], [3.271, 6.947, 7.155], [5.01, 2.684, 4.07], [0.01, 4.182, 3.259], [6.058, 4.927, 3.652], [2.628, 3.08, 10.036], [0.652, 1.856, 1.229], [7.434, 5.265, 9.974], [0.018, 7.494, 7.552], [3.19, 4.324, 2.901], [1.386, 10.764, 3.4], [2.272, 8.362, 4.877]], "Ti": [[5.882, 10.333, 9.604], [4.008, 7.78, 5.749], [9.259, 4.98, 3.967], [8.702, 8.547, 4.243], [3.6, 2.046, 3.173], [6.621, 3.015, 3.06], [4.473, 5.598, 2.559], [1.115, 6.893, 4.837], [1.809, 1.721, 7.11], [8.811, 1.513, 5.119], [9.521, 6.924, 6.624], [5.741, 5.58, 10.629], [0.444, 7.282, 9.736], [10.016, 2.837, 1.915], [3.159, 9.814, 10.275]]}}, "run_times": ["melt and quench on the learned potential PET-MAD-S 1.6 (with VASP's single points, to correct its pressure), 6 runs (101 to 103 atoms): 3,807 to 7,439 s each on 4 vCPUs (AMD EPYC, Intel Xeon).", "r²SCAN+rVV10 relaxation in VASP, 6 runs (101 to 103 atoms): 362 to 1,923 s each on 16 vCPUs (AMD EPYC, Intel Xeon).", "r²SCAN response to a field in VASP, 4 runs (101 to 103 atoms): 904 to 2,877 s each on 16 vCPUs (AMD EPYC, Intel Xeon).", "r²SCAN+rVV10 force constants in VASP, 4 runs (101 to 103 atoms): 826 to 1,827 s each on 16 vCPUs (AMD EPYC).", "r²SCAN+rVV10 elastic constants in VASP, 6 runs (101 to 103 atoms): 1,004 to 1,620 s each on 16 vCPUs (AMD EPYC, Intel Xeon).", "HSE06 levels in VASP, 4 runs (101 to 103 atoms): 239 to 365 s each on 16 vCPUs (AMD EPYC).", "r²SCAN optical spectrum in VASP, 4 runs (101 to 103 atoms): 609 to 1,154 s each on 16 vCPUs (AMD EPYC, Intel Xeon)."]}